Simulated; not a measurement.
{"film": "amorphous Ga₂O₃", "guest": "Cr", "method": "Plane-wave PAW DFT in our DFT code, at Γ, in fixed periodic cells with one added atom of the guest. Many starts were proposed by a learned potential, and r²SCAN found every structure here, with a cutoff of 330 eV, coarse grids and a held total spin. Energies are single points at those structures, with a free spin and the program's search for lower electronic states, in r²SCAN, r²SCAN+rVV10 and PBEsol at 570 eV, and in HSE06 and DD-PBE0 at 510 eV. (The cutoffs are smooth, and the program's warnings quote their upper ends, 10% higher.) Another method may prefer another site, spin or path than r²SCAN's. DD-PBE0 is PBE0 with 1/ε∞ of exact exchange, here 0.29. A full shell with a wide gap was tested for a magnetic state only in r²SCAN. There is no spin–orbit coupling, and no thermal or zero-point term. A cell's highest filled and lowest empty Kohn–Sham levels are given where they lie at the guest, shifted for its images, which can put them outside the gap.", "cells": "The film is modelled by 6 periodic cells, with no surface, which were chosen from 8 for a low energy and a wide gap. First the learned potential PET-MAD-S 1.6 quenched them from the melt at a median rate of about 50 K/ps, with springs to keep hot anions from pairing. r²SCAN, in an earlier build of our DFT code, then aged each by keeping whichever of over 100 local disturbances lowered it, and r²SCAN+rVV10 relaxed it to zero stress. This record uses 2 of them.", "check_against_measurements": "We found no measured energy of solution or charge level to check these against. Ten ions' bonds in silica, two silicate glasses and As₂Se₃ were a mean of 3.7% from those in X-ray absorption, and mostly too long, which missed our mark of 3%. The measured ions have compensating charges nearby, which these lack, and six are in a glass of another composition.", "known_errors": "Cells scatter by a median 0.14 eV, and in 10 trials another seed's first search moved the stablest energy by a mean of 0.15 eV (each about 6% of a typical one), and at worst by 0.65 eV. In cells four times as large, 9 energies at charge +1 moved by a mean of 0.02 eV (about 1%), 16 at +2 by 0.10 eV (2%), and 10 at higher charges by 0.25 eV (5%), and at worst by 0.53 eV. About a tenth of charged sites have a potential that is centred away from the guest, and can be further off. VASP's r²SCAN, at the same structures, differed from 21 energies of solution by a mean of 0.04 eV (1.5%). A search twice as hard found a site over 0.1 eV lower for 16 of 81 charges, and ended that much higher for 3. Real films have rarer and deeper sites, and other defects, than a few small cells do, and their density may differ.", "film_alone": {"atoms_in_a_cell": {"Ga": 42, "O": 63}, "density_g_per_cm3": 5.33, "r²SCAN_permittivity_at_Γ_as_a_median_of_three_cells": {"static": 11.27, "optical": 3.47}, "gap_at_Γ_eV": {"r²SCAN": 2.6, "r²SCAN+rVV10": 2.55, "PBEsol": 1.95, "HSE06": 3.78, "DD-PBE0": 4.93}}, "definitions": "An energy of solution is that of moving one atom from its own crystal (antiferromagnetic bcc Cr, relaxed in each semilocal method on a dense mesh), or from the vacuum, to the lowest site found in a cell. Any electrons go to or from the middle of that method's gap. A real contact sets another Fermi level, and each eV higher adds the charge × 1 eV, so a negative energy needn't mean that the metal dissolves. A charge is the whole cell's, and needn't be the guest's oxidation state. Its images are corrected by Kumagai and Oba's scheme. Charges from 0 to +4 were tried. A learned potential relaxed over 100 starts in a cell, in its voids and its bonds, and at each charge r²SCAN relaxed the lowest few and some others. In cell 1 r²SCAN also started from low sites found there for Mn, Au and Ga. In cell 2 r²SCAN also started from low sites found there for Co, Al and Ru. The guest replaces no atom, so a slow reaction with the film could end lower. A charge has values only if r²SCAN leaves no loose electron, hole or spin in the film in at least half of the cells, though the film's own bonds may take up or give a pair of electrons. A level under 0 or over the gap lies in a band. Two of the film's atoms count as bonded up to 0.33 Å over their covalent radii's sum, unless both are Si, Ge, B or P and they share two or more N, O or C neighbours. A bond is listed as broken or made only if their distance also changes by over 0.5 Å, and a metal's contacts with metals, Si or Ge aren't listed.", "stablest_charge_at_mid-gap": {"r²SCAN": "+3", "r²SCAN+rVV10": "+3", "PBEsol": "+3", "HSE06": "+3", "DD-PBE0": "+3"}, "its_mean_energy_of_solution_eV": {"from_its_crystal": {"r²SCAN": -3.76, "r²SCAN+rVV10": -3.93, "PBEsol": -3.0}, "from_the_free_atom": {"r²SCAN": -7.25, "r²SCAN+rVV10": -7.67, "PBEsol": -7.74, "HSE06": -7.41, "DD-PBE0": -7.66}}, "references'_moments_μB": {"the_free_atom": 6.0, "an_atom_of_its_crystal": {"r²SCAN": 2.4, "r²SCAN+rVV10": 2.4, "PBEsol": 0.0}}, "mean_charge_levels_over_the_valence_edge_eV": {"r²SCAN": {"+4/+3": 0.39}, "r²SCAN+rVV10": {"+4/+3": 0.4}, "PBEsol": {"+4/+3": 0.55}, "HSE06": {"+4/+3": 0.82}, "DD-PBE0": {"+4/+3": 1.29}}, "methods_agree_on": {"the_stablest_charge": true, "the_sign_from_its_crystal": true, "the_sign_from_the_free_atom": true}, "by_charge": {"+3": {"mean_from_its_crystal_eV": {"r²SCAN": -3.76, "r²SCAN+rVV10": -3.93, "PBEsol": -3.0}, "mean_from_the_free_atom_eV": {"r²SCAN": -7.25, "r²SCAN+rVV10": -7.67, "PBEsol": -7.74, "HSE06": -7.41, "DD-PBE0": -7.66}, "r²SCAN_lowest_sites": {"cell 1": {"from_its_crystal_eV": -3.97, "charge_correction_in_that_eV": 1.23, "film's_bonds_changed": {"broken": {"Ga–O": 7}, "made": {"Ga–O": 5}}, "neighbours_Å": "O 1.91, O 1.94, O 1.97, O 1.99, O 2.17, O 2.31", "guest's_Bader_charge_e": 1.86, "cell's_moment_μB": 3.0, "guest's_Hirshfeld_moment_μB": 2.72, "highest_filled_level": {"over_the_film's_valence_edge_eV": -0.11, "share_on_the_guest": 0.59}, "atoms_within_3.6_Å_of_the_guest_xyz": "O 0.35 -1.81 -0.48; O -1.17 0.22 -1.53; O -1.60 -0.63 0.96; O -0.50 1.84 0.58; O 1.89 0.51 -0.93; O 1.33 0.47 1.83; Ga 1.82 -1.41 -1.59; Ga 1.28 2.30 1.25; Ga -2.23 1.40 1.47; Ga -3.00 -0.85 -0.51; Ga 0.19 -0.06 3.24; Ga -1.44 -2.20 1.99; Ga -0.93 -0.57 -3.13; O 0.90 -0.68 -3.15; O -3.23 1.06 -0.15; Ga 1.96 2.07 -2.02; Ga -2.58 1.60 -1.77; Ga -0.76 -3.36 -0.76; O 1.29 3.24 -0.65; O -0.02 -1.86 3.07"}, "cell 2": {"from_its_crystal_eV": -3.55, "charge_correction_in_that_eV": 1.2, "film's_bonds_changed": {"broken": {"Ga–O": 19}, "made": {"Ga–O": 19}}, "neighbours_Å": "O 1.87, O 1.89, O 1.95, O 1.97, O 2.26", "guest's_Bader_charge_e": 1.85, "cell's_moment_μB": 3.0, "guest's_Hirshfeld_moment_μB": 2.73, "highest_filled_level": {"over_the_film's_valence_edge_eV": 0.07, "share_on_the_guest": 0.66}, "atoms_within_3.6_Å_of_the_guest_xyz": "O 0.31 -1.81 0.35; O 1.15 0.21 1.48; O -1.45 1.00 -0.83; O 1.49 0.15 -1.29; O -1.76 -0.40 1.36; Ga -2.93 -0.03 -0.21; Ga 1.19 -1.57 2.21; Ga -1.59 -2.36 1.08; O -2.52 -1.85 -0.49; Ga 2.06 2.00 -1.38; O 1.66 2.71 0.34; Ga -1.08 2.70 -1.40; Ga 0.65 1.08 3.04; Ga 3.17 -0.75 -0.85; O 0.46 2.45 -2.39; Ga 0.98 -3.31 -0.61"}}}, "+4": {"mean_from_its_crystal_eV": {"r²SCAN": -2.85, "r²SCAN+rVV10": -3.05, "PBEsol": -2.56}, "mean_from_the_free_atom_eV": {"r²SCAN": -6.34, "r²SCAN+rVV10": -6.8, "PBEsol": -7.31, "HSE06": -6.34, "DD-PBE0": -6.48}, "r²SCAN_lowest_sites": {"cell 1": {"from_its_crystal_eV": -2.48, "charge_correction_in_that_eV": 2.21, "film's_bonds_changed": {"broken": {"Ga–O": 7}, "made": {"Ga–O": 5}}, "neighbours_Å": "O 1.76, O 1.82, O 1.93, O 1.96, O 2.17, O 2.33", "guest's_Bader_charge_e": 2.05, "cell's_moment_μB": 2.0, "guest's_Hirshfeld_moment_μB": 1.96, "highest_filled_level": {"over_the_film's_valence_edge_eV": -1.17, "share_on_the_guest": 0.32}, "lowest_empty_level": {"over_the_film's_valence_edge_eV": -0.2, "share_on_the_guest": 0.62}, "atoms_within_3.6_Å_of_the_guest_xyz": "O 0.40 -1.68 -0.38; O -1.04 0.31 -1.47; O -1.55 -0.63 0.97; O -0.47 1.80 0.63; O 1.90 0.54 -0.89; O 1.34 0.48 1.85; Ga 1.91 -1.33 -1.58; Ga 1.32 2.32 1.27; Ga -2.22 1.43 1.52; Ga -3.04 -0.84 -0.44; Ga -0.89 -0.50 -3.11; Ga 0.20 -0.04 3.27; Ga -1.42 -2.19 2.04; O 0.93 -0.67 -3.11; O -3.19 1.06 -0.09; Ga 1.98 2.10 -1.97; Ga -2.62 1.61 -1.73; O 1.30 3.24 -0.59; Ga -0.79 -3.38 -0.71"}, "cell 2": {"from_its_crystal_eV": -3.22, "charge_correction_in_that_eV": 1.89, "film's_bonds_changed": {"broken": {"Ga–O": 17}, "made": {"Ga–O": 11}}, "neighbours_Å": "O 1.66, O 1.90, O 1.92, O 1.96, O 1.97", "guest's_Bader_charge_e": 2.01, "cell's_moment_μB": 2.0, "guest's_Hirshfeld_moment_μB": 1.88, "highest_filled_level": {"over_the_film's_valence_edge_eV": -0.34, "share_on_the_guest": 0.57}, "lowest_empty_level": {"over_the_film's_valence_edge_eV": 0.91, "share_on_the_guest": 0.62}, "atoms_within_3.6_Å_of_the_guest_xyz": "O -0.34 1.03 1.26; O 0.49 1.13 -1.44; O -1.79 0.31 -0.61; O 1.94 -0.05 0.31; O -0.51 -1.73 0.78; Ga -2.33 1.51 0.86; Ga -0.02 2.82 -0.86; Ga -1.46 -1.25 2.38; Ga -2.18 -0.58 -2.12; Ga 2.95 -0.16 -1.22; Ga 2.48 -0.43 2.03; Ga -1.04 -3.08 -0.44; O 0.55 -2.73 -1.79; O -2.80 -0.22 1.77; Ga 0.65 0.55 -3.32; O 1.18 -1.54 2.87; O -1.61 3.13 -0.03; O -0.81 -0.61 -3.39"}}}}, "charges_with_no_value": {"0": "In r²SCAN an electron lies in the film, away from the guest, in most or all of the cells.", "+1": "In r²SCAN an electron lies in the film, away from the guest, in most or all of the cells.", "+2": "In r²SCAN an electron lies in the film, away from the guest, in most or all of the cells."}, "run_times": ["the guest's starting places, by geometry alone, 2 runs: 7 to 10 s each on 4 vCPUs (AMD EPYC 9755).", "relaxations with a learned potential, and not DFT, 20 runs (106 atoms): 4 to 19 s each on one shared H100.", "relaxations at each charge, in r²SCAN at the searches' cutoff, in our DFT code, 2 runs (106 atoms): 159 to 232 s each on one H100.", "relaxations at each charge, in r²SCAN at the searches' cutoff, in our DFT code, 5 runs (106 atoms): 740 to 1,420 s each on 4 vCPUs (AMD EPYC 9755).", "single points in r²SCAN, then r²SCAN+rVV10, then PBEsol, with the search for lower states, in our DFT code, 6 runs (105 to 106 atoms): 54 to 725 s each on 8 vCPUs (AMD EPYC, AMD EPYC 9755).", "single points in HSE06, then DD-PBE0, with the search for lower states, in our DFT code, 2 runs (105 atoms): 13 s each on one H200.", "relaxations of the film with the guest taken out, in r²SCAN at the searches' cutoff, in our DFT code, 4 runs (105 atoms): 226 to 338 s each on 4 vCPUs (AMD EPYC 9755).", "single points in r²SCAN, with the search for lower states, in our DFT code, 4 runs (105 atoms): 97 to 131 s each on 8 vCPUs (AMD EPYC 9755).", "single points in HSE06, then DD-PBE0, with the search for lower states, in our DFT code, 4 runs (106 atoms): 26 to 45 s each on one H100.", "the free atom in r²SCAN, in our DFT code (1 atoms): 26 s on 8 vCPUs (AMD EPYC).", "the free atom in r²SCAN+rVV10, in our DFT code (1 atoms): 35 s on 8 vCPUs (AMD EPYC).", "the free atom in PBEsol, in our DFT code (1 atoms): 19 s on 8 vCPUs (AMD EPYC).", "the free atom in HSE06, in our DFT code (1 atoms): 29 s on 8 vCPUs (AMD EPYC).", "the free atom in DD-PBE0, in our DFT code (1 atoms): 64 s on 8 vCPUs (AMD EPYC 9755).", "the guest's own crystal, relaxed in r²SCAN, in our DFT code (2 atoms): 11 s on 8 vCPUs (AMD EPYC).", "the guest's own crystal, relaxed in r²SCAN+rVV10, in our DFT code (2 atoms): 11 s on 8 vCPUs (AMD EPYC).", "the guest's own crystal, relaxed in PBEsol, in our DFT code (2 atoms): 16 s on 8 vCPUs (AMD EPYC)."]}